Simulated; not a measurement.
{"formula": "NiPd4Pt3", "space_group": "I4/mmm", "property": "magnetic ground state among collinear orders", "method": {"name": "r²SCAN", "program": "dft", "known_error": "On metals of V to Ni other than oxides and halides in our tests, it told rightly whether a magnet has a net moment or is an antiferromagnet in 82 of 96, made strong magnets' net moments 14% too large on average, and gave moments to 13 of 22 that have no magnetic order. Its competing phases and elements may have used any of our builds. Put on one zero, their energies agreed within 0.13 meV per atom in nine of ten, but about one magnetic run in fifty ended in another state."}, "notes": ["The moments are spins alone, and a site's is that within a sphere whose radius is about 0.4 of its atom's shortest bond.", "A label such as Pt1 counts that element's sites, in the structure's order.", "The values with spin–orbit coupling rest on a further run, with no atom moved and the spins started along c. All the others leave it out.", "Moments that are too large can reverse the polarisation's sign, as they do in iron.", "In our tests r²SCAN made most magnetic metals' net moments too large, a few by over half. A weak moment can be several times too large, and even a large one may not be real."], "caution": "Some of these results are doubtful; see the notes after them.", "values": {"magnetic_order": "ferromagnetic", "kind_of_order_is_decided_in_this_method": false, "net_moment_μB_per_formula_unit": 2.74, "magnetisation_T": 0.27, "site_moments_μB": {"Ni": 1.24, "Pd": [0.27, 0.24], "Pt1": 0.31, "Pt2": 0.16}, "spin_polarisation_at_fermi_level_percent": -26, "with_spin_orbit": {"sizes_of_spin_moments_μB": {"Ni": 1.21, "Pd": 0.21, "Pt": {"from": 0.13, "to": 0.27}}, "net_spin_moment_μB_per_formula_unit": 2.44}, "without_it_on_the_same_k_points": {"sizes_of_spin_moments_μB": {"Ni": 1.23, "Pd": 0.24, "Pt": {"from": 0.16, "to": 0.3}}, "net_spin_moment_μB_per_formula_unit": 2.67}, "list_of_orders_from_another_structure_or_filling": [{"order": "spins opposed in half of the Ni–Ni pairs at 3.87 Å (0.1 μB on Pt)", "energy_meV_per_magnetic_atom": -14.9}, {"order": "parallel spins (0.4 μB on Pt)", "energy_meV_per_magnetic_atom": 0}, {"order": "spins opposed in half of the Ni–Ni pairs at 3.87 Å (no moment on Pt)", "energy_meV_per_magnetic_atom": 0.1}]}, "structure": {"cell": {"a": 3.876, "c": 15.6}, "sites": [["Ni", "2a", 0, 0, 0], ["Pd", "8g", 0, 0.5, 0.1207], ["Pt", "2b", 0, 0, 0.5], ["Pt", "4e", 0, 0, 0.252]], "relaxed_in": "r²SCAN", "starting_structure": "a calculated one from the Alexandria database"}, "ground_state": {"method": "r²SCAN", "program": "dft", "energy_above_hull_meV_per_atom": 35}, "notes_on_the_results": {"notes": ["By their coarse meshes of k-points, the list's energies can be several meV off.", "The runs in the list of orders had another structure, spin state or filling of the orbitals than the ground state, so their energies don't measure the coupling of its spins.", "The polarisation is averaged over about 0.1 eV, and is negative since it favours the minority spin.", "The magnetic order is undecided, since an order that lay near or below parallel spins in rougher runs has no final run on this structure. The values are for the lowest that has one.", "This is the lowest state found from 12 collinear starts. The list's distances and energies, per Ni, are from rougher runs with fewer k-points, on the structure to which parallel spins first relaxed. With the two compared states relaxed and with the full k-points, the best other state lies 35 meV per Ni higher. The list leaves out further states, from +3.7 up.", "Parallel spins gain 58 meV per Ni by a distortion that changes the crystal's symmetry, to which an opposed order led.", "A distortion to a lower symmetry strains the crystal by up to 0.4% and shifts atoms by up to 0.02 Å, which is averaged out in the structure that is given.", "Another order, which lay 3.7 meV per Ni above parallel spins in the rougher runs, has no final run on this state's structure. So their lead may be smaller."]}}